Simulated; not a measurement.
{"series": "Rh(CH2CHCHCH2)(Cp)* + O* → Rh(CH2CHCHCH)(Cp)* + OH* (Cp is cyclopentadienyl, C5H5) on Rh(111)", "what_changes": "the layer that covers the face", "about": "These values are gathered from the members' own records, and the series may have further members that aren't given here. A pair of members is compared in the methods that have both. The methods disagree on it if two put it in opposite orders, each by more than any stated margin, and it's otherwise too close to tell if one is within that margin. Signs are counted likewise. A percentage is null where the mean size is within the margin. Agreement between methods doesn't show that they're right.", "quantities": [{"quantity": "the top above the reactants, in eV", "methods_and_checks": ["Plane-wave PAW DFT. rev-vdW-DF2 made the structures and vibrations, from starts that learned potentials proposed, and r²SCAN+rVV10, optB88-vdW and RPBE are single points on those structures. optB88-vdW is close kin to rev-vdW-DF2, so their agreement shows little. RPBE has no dispersion, so it binds large fragments too weakly, to the slab and to each other. A star marks what is adsorbed. Energies are electronic, with no zero-point energy unless they say so. PET-MAD ran with D3 dispersion. A covered cell keeps its whole layer, and no barrier to getting through that is counted. Against 15 barriers of small molecules on Ru, Rh, Ir and NiAl, derived from measurements (three are those of functionals that match molecular beams, one of them RPBE), the mean absolute error was 0.41 eV (46% of the mean size) in rev-vdW-DF2, 0.50 (55%) in r²SCAN+rVV10, 0.35 (39%) in optB88-vdW and 0.16 (18%) in RPBE. On average rev-vdW-DF2 put the 7 from the gas 0.56 eV (77%) too low, the 5 splittings on the surface 0.29 eV (31%) too low and the 3 recombinations 0.28 eV (22%) too high. In rev-vdW-DF2, 29 differences between them of over 0.2 eV (0.87 on average) were 58% off, and 86% had the right sign. So rev-vdW-DF2 missed our pass mark (0.2 eV and 25%, with differences under 50% off and 85% right in sign). RPBE met it. Trends between faces are barely tested. No measured case had a halogen, a precursor or a large ligand, or was on Mo or a silicide. That check is of clean faces. Among spectators only two values were checked, water's binding among O on Ru and CO's barrier to burning among O on Rh (with 0.44 of a layer, against the measured 0.5), and the mean absolute error was 0.18 eV (20% of the mean size) in rev-vdW-DF2, 0.33 (37%) in r²SCAN+rVV10, 0.18 (21%) in optB88-vdW and 0.27 (30%) in RPBE. These are too few for a pass."], "members": [{"member": "none", "rev-vdW-DF2": 1.52, "r²SCAN+rVV10": 1.62, "optB88-vdW": 1.57, "RPBE": 1.81}, {"member": "O*, 16 in the cell, or 10.2 a nm²", "note": "On the lowest proposed path DFT couldn't converge this step's saddle, so the barrier is only an estimate, which may be too high or too low. Its own record lists doubts.", "rev-vdW-DF2": 1.59, "r²SCAN+rVV10": 2.33, "optB88-vdW": 1.43, "RPBE": -0.21}], "agreement": {"margin": 0.05, "all methods but RPBE": {"on_each_member's_sign": {"agree": 2, "disagree": 0}, "on_each_pair's_order": {"agree": 0, "disagree": 1}}, "all methods": {"on_each_member's_sign": {"agree": 1, "disagree": 1}, "on_each_pair's_order": {"agree": 0, "disagree": 1}}, "r²SCAN+rVV10 against rev-vdW-DF2": {"on_each_member's_sign": {"agree": 2, "disagree": 0}, "on_each_pair's_order": {"agree": 1, "disagree": 0}, "mean_difference": 0.42, "mean_absolute_difference_as_percent_of_the_mean_size": 27.0, "mean_absolute_difference_in_changes_between_members_as_percent_of_their_mean_size": 914.3}, "optB88-vdW against rev-vdW-DF2": {"on_each_member's_sign": {"agree": 2, "disagree": 0}, "on_each_pair's_order": {"agree": 0, "disagree": 1}, "mean_difference": -0.055, "mean_absolute_difference_as_percent_of_the_mean_size": 6.8, "mean_absolute_difference_in_changes_between_members_as_percent_of_their_mean_size": 300.0}, "RPBE against rev-vdW-DF2": {"on_each_member's_sign": {"agree": 1, "disagree": 1}, "on_each_pair's_order": {"agree": 0, "disagree": 1}, "mean_difference": -0.755, "mean_absolute_difference_as_percent_of_the_mean_size": 67.2, "mean_absolute_difference_in_changes_between_members_as_percent_of_their_mean_size": 2985.7}}}]}